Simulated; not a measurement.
{"formula": "C8H4F3N", "space_group": "P2_1/c", "property": "point defect", "of": {"defect": "Cl on F's site", "site": ["F", "4e", 0.1957, 0.6113, 0.2517]}, "method": {"name": "HSE06 supercell at one k-point, with the atoms held where r²SCAN+rVV10 left them after a search in PBEsol, and corrected for its size", "program": "VASP 6.6.1, with our DFT code for the band gap and the permittivities, and pydefect 0.10.1 for the correction"}, "notes": ["Charges from +2 to −2 were calculated, in a supercell of 128 atoms whose images lie 9.9 Å apart. There, at one mean-value k-point, away from Γ, VASP relaxed 18 defect structures with PBEsol, and then, with r²SCAN+rVV10, the best at each charge that the defect held. A relaxation stops, often at its first step in the second functional, once it is predicted to gain under 4 meV more in the first or 8 meV in the second, and that gain is counted. One that runs out of steps may have up to 50 meV left. The size correction (after Kumagai and Oba) uses a static permittivity of 2.7 to 3.2 by axis. Of three sites it is on the one that is lowest at a charge of 0, by 0.05 and 0.19 eV in PBEsol. Its other charges were started only there, and on another site its levels may differ.", "VASP then ran HSE06 on one of the defect's structures and on the perfect cell, with the atoms held. Those are the states that were stable in r²SCAN or might become so, and the hybrid hasn't tested any other charge. The valence-band top is the perfect cell's highest level, moved by r²SCAN's step from its k-point to the true top, and the gap of 4.8 eV is HSE06's by our DFT code.", "An electron that might trap itself beside it wasn't sought. Only the nearest neighbours are listed, so longer bonds may be left out.", "The remaining notes are on the crystal's structure and ground state.", "In a crystal of molecules, the gap in r²SCAN+rVV10 was typically 35 to 45% narrower than by G₀W₀ in our tests."], "caution": "Some of these results are doubtful; see the notes after them.", "values": {"host_band_gap_eV": 4.77, "stable_charges": [0], "transition_levels": []}, "structure": {"cell": {"a": 7.926, "b": 5.893, "c": 15.403, "beta": 109.05}, "sites": [["C", "4e", 0.1589, 0.2392, 0.071], ["C", "4e", 0.1654, 0.1869, 0.4162], ["C", "4e", 0.2034, 0.1166, 0.5075], ["C", "4e", 0.2115, 0.0487, 0.3549], ["C", "4e", 0.2838, 0.5937, 0.037], ["C", "4e", 0.2931, 0.6593, 0.8847], ["C", "4e", 0.3274, 0.7315, 0.9747], ["C", "4e", 0.3415, 0.6936, 0.317], ["H", "4e", 0.0982, 0.1528, 0.894], ["H", "4e", 0.1837, 0.1012, 0.2842], ["H", "4e", 0.3106, 0.6482, 0.1074], ["H", "4e", 0.3877, 0.6049, 0.4966], ["N", "4e", 0.1241, 0.1209, 0.1226], ["F", "4e", 0.1957, 0.6113, 0.2517], ["F", "4e", 0.4359, 0.6915, 0.7728], ["F", "4e", 0.4404, 0.5131, 0.3572]], "relaxed_in": "r²SCAN+rVV10", "starting_structure": "a measured one from the Crystallography Open Database"}, "ground_state": {"method": "r²SCAN+rVV10", "program": "our DFT code", "energy_above_hull_meV_per_atom": 314, "magnetic_order": "none"}, "notes_on_the_results": {"notes": ["The defect is neutral at every Fermi level, with no level found in the gap. No positive state was found to be stable in the gap. No negative state was found to be stable in the gap.", "Counting from the valence-band top, the study from r²SCAN+rVV10's energies, in the same gap, has no level in the gap.", "At a charge of 0, it has 1 C at 1.77 Å, where F had 1 C at 1.35 Å.", "HSE06 often makes so wide a gap too narrow, by a few tenths of an eV or, in the widest, by over 2 eV, so levels may lie further from one edge or both than is given, and one just inside the true gap may be missed.", "The remaining notes are on the crystal's structure and ground state.", "Its volume ends 7% smaller than in the measured structure from which it began. The calculation leaves out thermal and zero-point expansion."], "on_the_method": {"known_error": "This sort of defect wasn't checked systematically, but donors' levels deeper than 0.1 eV were 0.3 eV from measured ones on average, and anion vacancies' 0.5 eV."}}, "run_times": {"this_property": ["Our DFT code, r²SCAN single point, 2 runs (64 atoms): 9 s (18 k-points) and 19 s (60 k-points) on 16 vCPUs (AMD EPYC).", "Our DFT code, r²SCAN single point with band energies, 4 runs (64 atoms): from 13 s (32 k-points, bands at 4 k-points) to 37 s (18 k-points, bands at 89 k-points) on 16 vCPUs (AMD EPYC), summing to 1.7 min.", "Our DFT code, HSE06 single point with band energies (64 atoms, 8 k-points, bands at 2 k-points): 3.9 min on 16 vCPUs (AMD EPYC).", "Our DFT code, r²SCAN DFPT Γ-point phonons, permittivity and Born charges with their ground state (64 atoms, 18 k-points, further k-points of its own for the field's response): 2.9 min on 16 vCPUs (AMD EPYC).", "pydefect, finite-size charge corrections, 13 runs: 2 to 3 s each on 4 vCPUs (AMD EPYC), summing to 32 s.", "Its runs, timed or not, include those on the perfect crystal, and the semilocal search for the defect's structures."]}}